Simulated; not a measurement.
{"formula": "RbK5As2", "space_group": "P3m1", "property": "relaxed structure and formation energy", "method": {"name": "r²SCAN+rVV10", "program": "dft"}, "notes": ["A learned potential took the relaxation's first steps, and DFT finished it. No distortion of lower symmetry was looked for, except any that an order of spins or orbitals brings, so the crystal may be unstable against one.", "The hull is built from a list of measured and predicted phases of these elements, in the same method. Most of those were relaxed by a learned potential and then loosely by DFT, which in a few left the potential's cell as it was.", "A label such as K1 counts that element's sites, in the structure's order.", "The formation energy is relative to bcc Rb, bcc K and grey As.", "Our list of phases has no other structure of this formula, so none was compared."], "caution": "Some of these results are doubtful; see the notes after them.", "values": {"formation_energy_eV_per_atom": -0.461, "energy_above_hull_meV_per_atom": 2, "cohesive_energy_eV_per_atom": 1.91, "band_gap_eV": 0.44, "gap_is_direct": false, "least_direct_gap_eV": 0.55, "density_g_per_cm3": 2.4, "volume_Å3_per_atom": 37.2, "magnetic_order": "none", "dimensions_of_bonding": 3, "is_polar": true, "nearest_neighbours_Å": {"K–As": 3.33, "Rb–K": 3.46}, "neighbours": {"Rb": "7 K (1 at 3.46, 3 at 3.75 and 3 at 3.78 Å) and 4 As (1 at 3.49 and 3 at 3.76 Å) [RbAs₄ tetrahedron, angles 100 to 118°]", "K1": "4 As (1 at 3.36 and 3 at 3.75 Å), 1 Rb at 3.46 Å and 6 K (3 at 3.72 and 3 at 3.73 Å) [KAs₄ tetrahedron, uneven bonds, angles 101 to 117°]", "K2": "4 As (1 at 3.37 and 3 at 3.74 Å) and 7 K (1 at 3.47, 3 at 3.72 and 3 at 3.73 Å) [KAs₄ tetrahedron, uneven bonds, angles 101 to 117°]", "K3": "4 As (1 at 3.47 and 3 at 3.77 Å), 4 K (1 at 3.47 and 3 at 3.79 Å) and 3 Rb at 3.75 Å [KAs₄ tetrahedron, angles 100 to 118°]", "K4": "3 As at 3.33 Å, 3 K at 3.73 Å and 3 Rb at 3.78 Å", "K5": "3 As at 3.33 Å [KAs₃ trigonal plane]", "As1": "10 K at 3.33 to 3.77 Å and 1 Rb at 3.49 Å", "As2": "8 K at 3.33 to 3.75 Å and 3 Rb at 3.76 Å"}, "lowest_mixture_of_other_formulas": [{"formula": "K3As", "space_group": "P6_3/mmc", "share_of_atoms": 0.5, "formation_energy_eV_per_atom": -0.468, "structure_is_from": "the Materials Project"}, {"formula": "RbK2As", "space_group": "Fm-3m", "share_of_atoms": 0.5, "formation_energy_eV_per_atom": -0.459, "structure_is_by_analogy": true}], "energy_above_that_mixture_meV_per_atom": 2}, "structure": {"cell": {"a": 5.772, "c": 10.313}, "sites": [["Rb", "1a", 0, 0, 0], ["K", "1a", 0, 0, 0.3353], ["K", "1b", "1/3", "2/3", 0.4963], ["K", "1b", "1/3", "2/3", 0.8331], ["K", "1c", "2/3", "1/3", 0.1723], ["K", "1c", "2/3", "1/3", 0.6585], ["As", "1a", 0, 0, 0.6612], ["As", "1b", "1/3", "2/3", 0.1691]], "relaxed_in": "r²SCAN+rVV10", "before_relaxation": {"source": "a guess, made by putting other elements into another crystal's structure, and relaxing or resizing it with learned potentials", "space_group": "P3m1", "cell": {"a": 5.811, "c": 10.448}, "sites": [["Rb", "1a", 0, 0, 0], ["K", "1a", 0, 0, 0.3361], ["K", "1b", "1/3", "2/3", 0.4942], ["K", "1b", "1/3", "2/3", 0.834], ["K", "1c", "2/3", "1/3", 0.1686], ["K", "1c", "2/3", "1/3", 0.6617], ["As", "1a", 0, 0, 0.6611], ["As", "1b", "1/3", "2/3", 0.1692]]}}, "notes_on_the_results": {"notes": ["With a gap as narrow as this crystal's, r²SCAN+rVV10 can put the wrong valley lowest, as it does in Ge.", "The relaxed crystal is itself among the listed phases, one built by analogy with a form of RbK₅Bi₂.", "No moments survive from a start with parallel spins.", "The band gap is indirect, from M to Γ. The least direct gap lies at Γ.", "In r²SCAN+rVV10, a gap as narrow as this crystal's is often half the real one, or less."], "on_the_method": {"known_error": "On compounds with a large volume per atom in our tests, it missed measured formation enthalpies by 0.06 eV per atom and volumes by 1.7% on average. Its competing phases and elements may have used any of our builds. Put on one zero, their energies agreed within 0.13 meV per atom in nine of ten, but about one magnetic run in fifty ended in another state."}}, "run_times": {"relaxation_and_ground_state": ["The learned potential PET-MAD, first guess at the structure, which DFT may not use (8 atoms): 13 s on 4 vCPUs (AMD EPYC).", "r²SCAN+rVV10 single point (8 atoms, 36 k-points, spin-polarised): 17 s on 4 vCPUs (Intel Xeon).", "r²SCAN+rVV10 relaxation (8 atoms, 75 k-points, 6 steps): 34 s on 4 vCPUs (Intel Xeon).", "r²SCAN+rVV10 relaxation (8 atoms, 196 k-points, 2 steps): 8 s on 16 vCPUs (Intel Xeon).", "r²SCAN+rVV10 single point with band energies (8 atoms, 108 k-points, bands at 69 k-points): 11 s on 16 vCPUs (Intel Xeon).", "r²SCAN+rVV10 single point with band energies (8 atoms, 108 k-points, bands at 26 k-points): 30 s on 4 vCPUs (Intel Xeon).", "Together these used 11 vCPU-minutes."]}}